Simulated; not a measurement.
{"formula": "BaNi3V2O8(OH)2", "space_group": "R-3m", "property": "phonon spectrum", "method": {"name": "harmonic phonons by finite displacements in r²SCAN+U", "program": "The DFT code for the forces and phonopy 4.13 for the interpolation, with our own scripts for the force constants and sums", "known_error": "In our tests of r²SCAN on magnetic insulators, mostly with a U, the highest optical frequency at Γ, without any longitudinal shift, was typically 1% from the measured one and at worst 35% (17 crystals), and the entropy, which lacks the spins' part, up to 22% too low (4)."}, "notes": ["The force constants are from frozen waves at 6 distinct wavevectors, on a superlattice that is at least 11 Å across.", "Its magnetic state has less symmetry than its space group, as has any distortion that comes with it, which can split modes, and where it makes two kinds of one named point, the softer is listed.", "The LO–TO splitting is from Born charges and ε∞ found by perturbation theory with PBEsol+U, on the crystal as relaxed in PBEsol+U, with a U of 6.2 eV on Ni and 2.4 eV on V, so the longitudinal modes and the highest frequency are less sure than the rest.", "The optical frequencies at Γ are without the shift of the longitudinal modes.", "The sums over the modes are given whether or not the crystal survives to each temperature, and leave out anharmonicity, thermal expansion and the spins' part.", "An instability between the calculated wavevectors could be missed, as could a weak one to a uniform strain.", "The Debye temperature is that of a Debye spectrum with the same mean frequency, and can lie far from the usual one, which rests on the sound waves.", "The dispersion's lines are in the reciprocal axes of the conventional cell, and run from Γ up to the wave that doubles the primitive cell. A point with * is interpolated, which is least sure for the lowest branches, and can make a real mode imaginary. At ζ = 0 the longitudinal modes have their shift for that direction. The moments make some equivalent directions unlike. Each line is only one of those, and its indices don't say which.", "Wavevectors q are in the reciprocal axes of the conventional cell.", "The remaining notes are on the crystal's structure and ground state.", "In our tests on oxides of divalent Mn or Ni, the gap in r²SCAN with a U was mostly too narrow, by up to 1.8 eV.", "r²SCAN+U can choose the wrong magnetic order, or give one to a crystal that really has none."], "caution": "Some of these results are doubtful; see the notes after them.", "values": {"has_imaginary_modes": null, "highest_frequency_cm-1": 3334, "optical_frequencies_at_gamma_cm-1": [14, 14, 114, 120, 120, 134, 134, 139, 179, 179, 183, 184, 190, 211, 213, 231, 240, 241, 269, 283, 301, 346, 346, 365, 381, 381, 382, 382, 389, 390, 411, 483, 496, 496, 538, 538, 577, 730, 730, 742, 743, 785, 811, 906, 918, 982, 984, 989, 991, 3252, 3259], "highest_longitudinal_frequency_at_gamma_cm-1": 3334, "frequencies_at_zone_boundary_cm-1": {"q = (1/2, 0, 1/2)": [18, 37, 80, 85, 97, 98, 119, 125, 150, 166, 168, 174, 186, 188, 196, 204, 209, 211, 227, 228, 241, 262, 302, 312, 331, 350, 356, 359, 377, 377, 390, 394, 405, 417, 489, 490, 496, 533, 545, 568, 722, 749, 762, 781, 798, 834, 909, 914, 982, 992, 994, 1000, 3255, 3260], "q = (0, 0, 3/2)": [23, 24, 48, 48, 101, 101, 106, 129, 139, 145, 145, 172, 172, 179, 180, 211, 218, 220, 231, 241, 241, 269, 283, 301, 344, 344, 373, 373, 385, 386, 389, 394, 394, 406, 479, 495, 496, 538, 538, 580, 733, 733, 740, 740, 813, 816, 915, 976, 982, 984, 990, 992, 3262, 3318], "q = (0, 1/2, 1)": [30, 55, 81, 87, 91, 111, 119, 122, 145, 166, 178, 185, 186, 188, 190, 195, 201, 226, 226, 234, 236, 263, 302, 312, 325, 348, 358, 372, 377, 385, 386, 386, 391, 415, 488, 489, 491, 532, 544, 564, 722, 748, 774, 783, 798, 827, 910, 921, 983, 992, 995, 997, 3261, 3264]}, "dispersion_cm-1": {"(ζ, 0, 0)": {"ζ = 0": [0, 0, 0, 14, 52, 114, 120, 120, 134, 134, 139, 179, 181, 183, 184, 190, 211, 213, 231, 240, 269, 279, 283, 301, 346, 346, 365, 381, 382, 382, 383, 390, 394, 411, 483, 496, 496, 538, 548, 577, 730, 742, 743, 785, 811, 828, 906, 918, 982, 984, 990, 1001, 3252, 3259], "ζ = 3/4*": [17, 48, 62, 77, 98, 104, 110, 127, 136, 151, 159, 169, 179, 190, 195, 199, 203, 218, 227, 235, 253, 270, 285, 307, 344, 346, 360, 371, 380, 383, 390, 392, 399, 403, 487, 492, 493, 535, 542, 573, 725, 744, 747, 777, 803, 821, 911, 944, 982, 987, 992, 997, 3254, 3284], "ζ = 3/2": [30, 55, 81, 87, 91, 111, 119, 122, 145, 166, 178, 185, 186, 188, 190, 195, 201, 226, 226, 234, 236, 263, 302, 312, 325, 348, 358, 372, 377, 385, 386, 386, 391, 415, 488, 489, 491, 532, 544, 564, 722, 748, 774, 783, 798, 827, 910, 921, 983, 992, 995, 997, 3261, 3264]}, "(ζ, ζ, 0)": {"ζ = 0": [0, 0, 0, 14, 52, 114, 120, 120, 134, 134, 139, 179, 181, 183, 184, 190, 211, 213, 231, 240, 269, 279, 283, 301, 346, 346, 365, 381, 382, 382, 383, 390, 394, 411, 483, 496, 496, 538, 548, 577, 730, 742, 743, 785, 811, 828, 906, 918, 982, 984, 990, 1001, 3252, 3259], "ζ = 1/3*": [33, 36, 72, 91, 97, 115, 127, 136, 148, 168, 169, 177, 180, 191, 195, 206, 210, 218, 222, 235, 238, 242, 306, 315, 327, 352, 362, 367, 370, 380, 386, 390, 403, 413, 487, 491, 498, 528, 553, 554, 733, 736, 782, 788, 804, 815, 904, 918, 986, 992, 996, 996, 3260, 3261], "ζ = 1/2": [30, 55, 81, 87, 91, 111, 119, 123, 145, 166, 178, 186, 187, 188, 191, 196, 201, 225, 227, 234, 236, 259, 303, 312, 325, 348, 358, 373, 377, 385, 386, 386, 391, 415, 488, 489, 492, 532, 544, 564, 722, 748, 775, 783, 798, 826, 910, 921, 984, 993, 994, 996, 3261, 3264]}, "(0, 0, ζ)": {"ζ = 0": [0, 0, 0, 14, 15, 120, 120, 125, 134, 135, 139, 179, 179, 183, 184, 190, 211, 213, 240, 241, 258, 269, 286, 301, 346, 346, 380, 381, 382, 382, 384, 389, 390, 411, 483, 496, 496, 538, 538, 580, 730, 730, 742, 743, 811, 813, 918, 967, 982, 988, 989, 991, 3259, 3334], "ζ = 3/4*": [18, 19, 32, 33, 72, 110, 110, 126, 139, 141, 141, 177, 177, 180, 180, 198, 215, 217, 240, 241, 249, 269, 284, 301, 345, 345, 376, 376, 383, 385, 386, 392, 392, 410, 480, 496, 496, 538, 538, 580, 731, 732, 741, 742, 812, 814, 916, 972, 982, 986, 990, 992, 3260, 3326], "ζ = 3/2": [23, 24, 48, 48, 101, 101, 106, 129, 139, 145, 145, 172, 172, 179, 180, 211, 218, 220, 231, 241, 241, 269, 283, 301, 344, 344, 373, 373, 385, 386, 389, 394, 394, 406, 479, 495, 496, 538, 538, 580, 733, 733, 740, 740, 813, 816, 915, 976, 982, 984, 990, 992, 3262, 3318]}}, "density_of_states": {"bin_width_cm-1": 200, "percent_of_modes": [28, 32, 14, 8, 14, 0, 0, 0, 0, 0, 0, 0, 0, 0, 0, 0, 4]}, "mean_frequency_cm-1": 517, "mean_frequency_by_element_cm-1": {"Ba": 65, "Ni": 224, "V": 414, "O": 440, "H": 1665}, "debye_temperature_of_the_mean_frequency_K": 991, "widest_gap_cm-1": 2248, "branch_groups": [{"branches": 24, "range_cm-1": [0, 315], "kinetic_energy_percent": {"O": 42, "Ni": 33, "V": 13, "Ba": 12}}, {"branches": 10, "range_cm-1": [325, 417], "kinetic_energy_percent": {"O": 89}}, {"branches": 3, "range_cm-1": [479, 499], "kinetic_energy_percent": {"O": 91}}, {"branches": 3, "range_cm-1": [528, 580], "kinetic_energy_percent": {"O": 68, "Ni": 27}}, {"branches": 6, "range_cm-1": [722, 837], "kinetic_energy_percent": {"O": 74, "V": 25}}, {"branches": 6, "range_cm-1": [902, 1002], "kinetic_energy_percent": {"H": 62, "O": 30}}, {"branches": 2, "range_cm-1": [3250, 3334], "kinetic_energy_percent": {"H": 94}}], "zero_point_energy_meV_per_atom": 96.1, "vibrational_free_energy_meV_per_atom": {"50 K": 96, "100 K": 94, "200 K": 84, "298 K": 68, "600 K": -15, "1000 K": -177}, "vibrational_entropy_J_per_K_mol_atoms": {"50 K": 2.0, "100 K": 5.6, "200 K": 13.0, "298 K": 19.1, "600 K": 32.8, "1000 K": 44.3}, "isochoric_heat_capacity_J_per_K_mol_atoms": {"50 K": 3.2, "100 K": 7.6, "200 K": 13.7, "298 K": 17.2, "600 K": 21.6, "1000 K": 23.2}, "isochoric_specific_heat_at_298_K_J_per_g_K": 0.535, "mean_on_site_force_constant_N_per_m": {"Ba": 54, "Ni": 228, "V": 766, "O": 268, "H": 234}, "rms_displacement_along_one_axis_at_298_K_Å": null, "rms_displacement_along_one_axis_at_0_K_Å": null, "rms_displacement_by_axis_at_298_K_Å": null}, "structure": {"cell": {"a": 5.868, "c": 20.981}, "sites": [["Ba", "3a", 0, 0, 0], ["Ni", "9d", 0.5, 0, 0.5], ["V", "6c", 0, 0, 0.4153], ["O", "6c", 0, 0, 0.2123], ["O", "6c", 0, 0, 0.336], ["O", "18h", 0.1632, 0.8368, 0.5593], ["H", "6c", 0, 0, 0.2592]], "relaxed_in": "r²SCAN+U (U = 2.4 eV on Ni and 1 eV on V)", "starting_structure": "a calculated one from the Materials Project"}, "ground_state": {"method": "r²SCAN+U", "program": "dft", "energy_above_hull_meV_per_atom": 0, "magnetic_order": "antiferromagnetic"}, "notes_on_the_results": {"notes": ["The zone's boundary is listed only where a wave doubles the cell. The softest mode there has 89% of its kinetic energy on Ba, and moves the atoms mostly perpendicular to c. Ba moves furthest.", "A mode at Γ or on the zone's boundary is too soft, beside the calculation's noise, to be sure of its frequency or that it's real, so the displacements are unsettled and may be far off, and the sums at 50 to 200 K are less sure than the rest.", "The forces are those of its calculated antiferromagnetic order at 0 K.", "The remaining notes are on the crystal's structure and ground state.", "The crystal's relaxation began in space group C2/m with 18 atoms in the primitive cell, and ended within 0.03 Å of the higher symmetry of space group R-3m."]}, "run_times": {"this_property": ["r²SCAN+U single point, 248 runs (spin-polarised): from 29 s (36 atoms, 48 k-points) to 3.5 min (72 atoms, 24 k-points) on 16 vCPUs (AMD EPYC), summing to 5.9 h.", "PBEsol+U single point (36 atoms, 24 k-points, spin-polarised): 47 s on 4 vCPUs (AMD EPYC).", "PBEsol+U single point (36 atoms, 96 k-points, spin-polarised): 34 s on 16 vCPUs (AMD EPYC).", "PBEsol+U relaxation (36 atoms, 24 k-points, spin-polarised, 9 steps): 31 s on 16 vCPUs (AMD EPYC).", "PBEsol+U single point with band energies, 3 runs (36 atoms, 96 k-points, spin-polarised): from 47 s (bands at 20 k-points) to 86 s (bands at 66 k-points) on 16 vCPUs (AMD EPYC), summing to 3.2 min.", "PBEsol+U DFPT permittivity and Born charges with their ground state (36 atoms, 36 k-points, further k-points of its own for the field's response, spin-polarised): 59 s on 16 vCPUs (AMD EPYC).", "phonopy, phonon spectrum and thermal properties from given force constants (18 atoms): 10 s on 4 vCPUs (AMD EPYC).", "phonopy, phonon density of states from given force constants (18 atoms): 6 s on 4 vCPUs (AMD EPYC).", "phonopy, phonon dispersion from given force constants (18 atoms): 2 s on 4 vCPUs (AMD EPYC).", "Together these used 96 vCPU-hours."]}}